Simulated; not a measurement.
{"formula": "NH4V(NH3)O(PO4)", "space_group": "P2_1", "property": "dielectric response", "method": {"name": "r²SCAN+U+rVV10 (U = 1 eV on V) finite displacements for the vibrations and the Born charges, by forces and Berry phases, and HSE06 perturbation theory for the electronic permittivity, at 0 K, in its magnetic order", "program": "dft", "known_error": "In our tests of this method on magnetic insulators in which HSE06 gave a value, most of them with a U, the electronic permittivity was typically 5% from the measured one (12 crystals, whose mean errors reached 10%), and the static one typically 7% (15, many measured at room temperature, whose mean errors reached 21%), but no tested crystal was molecular or hydrogen-bonded or was made of layers or chains."}, "notes": ["Perturbation theory here doesn't take r²SCAN with spin, so the electronic permittivity is HSE06's, on the same structure.", "Harmonic stretches of bonds to H lie several per cent above the real ones.", "Any group that turns in the real crystal, and would add to the static permittivity, is held here in one orientation.", "The indices and the reflectance, at normal incidence, hold well below the gap and above the vibrations, and the polarisability is by Clausius and Mossotti's relation. A single permittivity is a mean over directions, and the single index and the reflectance follow from the mean electronic permittivity. The principal indices are listed lowest first, and the birefringence is their spread.", "Tensors have x along a and y in the plane of a and b, and a Born tensor is that of the atom at its site's listed position, with a row for each direction of the field. An element's sites are numbered in the structure's order.", "The listed frequencies are harmonic, at Γ and transverse, with each degenerate set given once. Stability away from Γ wasn't calculated.", "The static permittivity is for a cell that keeps its shape, so it leaves out any part from a piezoelectric strain.", "The remaining notes are on the crystal's structure and ground state.", "r²SCAN+U+rVV10 can choose the wrong magnetic order, or give one to a crystal that really has none.", "A U can give moments to a compound with one d electron that really has none, as it does the metal SrVO₃, and VO₂, whose ions really pair."], "caution": "The crystal's structure or ground state is in some doubt; see the notes after the results.", "structure": {"cell": {"a": 6.727, "b": 4.869, "c": 8.317, "beta": 90.2}, "sites": [["V", "2a", 0.1472, 0, 0.3364], ["P", "2a", 0.1293, 0.9547, 0.7242], ["O", "2a", 0.0323, 0.2818, 0.1894], ["O", "2a", 0.0782, 0.2606, 0.7258], ["O", "2a", 0.1215, 0.8321, 0.5499], ["O", "2a", 0.3283, 0.8575, 0.245], ["O", "2a", 0.3334, 0.9151, 0.7991], ["N", "2a", 0.3351, 0.3103, 0.4396], ["N", "2a", 0.3333, 0.4347, 0.9837], ["H", "2a", 0.2052, 0.4074, 0.0502], ["H", "2a", 0.2607, 0.4808, 0.4775], ["H", "2a", 0.3243, 0.6134, 0.9163], ["H", "2a", 0.3479, 0.2727, 0.9058], ["H", "2a", 0.437, 0.3674, 0.3546], ["H", "2a", 0.4135, 0.2435, 0.537], ["H", "2a", 0.4523, 0.4432, 0.0611]], "relaxed_in": "r²SCAN+U+rVV10 (U = 1 eV on V)", "starting_structure": "a calculated one from the Materials Project"}, "values": {"static_permittivity": 5.73, "electronic_permittivity": 2.74, "ionic_permittivity": 2.99, "refractive_index": 1.66, "principal_refractive_indices": [1.62, 1.67, 1.676], "birefringence": 0.056, "reflectance_below_the_gap": 0.061, "electronic_polarisability_Å3_per_formula_unit": 11.9, "static_permittivity_tensor": [[5.35, 0, -0.24], [0, 6.42, 0], [-0.24, 0, 5.43]], "electronic_permittivity_tensor": [[2.78, 0, -0.03], [0, 2.81, 0], [-0.03, 0, 2.63]], "born_charges_e": [{"site": "V", "mean": 3.12, "tensor": [[3.2, -0.12, -0.18], [0.03, 3.4, -0.02], [-0.25, -0.01, 2.77]]}, {"site": "P", "mean": 3.59, "tensor": [[3.57, -0.27, 0.06], [0.37, 4.0, -0.16], [0.59, 0.14, 3.21]]}, {"site": "O1", "mean": -1.75, "tensor": [[-1.75, 0.57, 0.23], [0.83, -1.97, 0.17], [0.23, 0.21, -1.54]]}, {"site": "O2", "mean": -1.76, "tensor": [[-1.57, 0.9, -0.19], [0.88, -2.73, 0.18], [-0.31, 0.14, -0.98]]}, {"site": "O3", "mean": -1.76, "tensor": [[-1.11, -0.13, 0.29], [-0.19, -1.54, 0.01], [0.08, -0.02, -2.62]]}, {"site": "O4", "mean": -1.27, "tensor": [[-1.69, 0.54, 0.57], [0.48, -1.02, -0.24], [0.61, -0.31, -1.1]]}, {"site": "O5", "mean": -1.88, "tensor": [[-2.39, 0.21, -0.5], [0.06, -1.59, 0.11], [-0.68, 0.15, -1.68]]}, {"site": "N1", "mean": -0.79, "tensor": [[-0.94, -0.27, 0], [-0.21, -0.93, -0.19], [0.01, -0.13, -0.5]]}, {"site": "N2", "mean": -0.84, "tensor": [[-0.74, -0.02, 0], [-0.09, -0.82, 0.15], [0.12, 0.15, -0.95]]}, {"site": "H1", "mean": 0.59, "tensor": [[0.65, 0.16, -0.4], [0.21, 0.31, -0.13], [-0.54, -0.17, 0.81]]}, {"site": "H2", "mean": 0.35, "tensor": [[0.33, -0.12, -0.05], [-0.21, 0.51, 0.06], [-0.08, 0.07, 0.21]]}, {"site": "H3", "mean": 0.61, "tensor": [[0.28, -0.15, 0.08], [0, 0.89, -0.44], [0.05, -0.54, 0.65]]}, {"site": "H4", "mean": 0.54, "tensor": [[0.39, 0.11, 0.06], [0.03, 0.68, 0.28], [0.02, 0.34, 0.55]]}, {"site": "H5", "mean": 0.41, "tensor": [[0.62, 0.03, -0.26], [0.06, 0.25, -0.1], [-0.16, 0, 0.35]]}, {"site": "H6", "mean": 0.29, "tensor": [[0.37, 0.01, 0.02], [0.03, 0.28, 0.02], [-0.04, -0.07, 0.21]]}, {"site": "H7", "mean": 0.56, "tensor": [[0.78, -0.04, 0.28], [-0.02, 0.28, -0.01], [0.33, 0.02, 0.6]]}], "infrared_active_frequencies_cm-1": [75, 89, 106, 119, 133, 154, 158, 165, 186, 189, 198, 198, 209, 219, 231, 236, 245, 248, 253, 264, 267, 278, 282, 287, 290, 302, 317, 333, 350, 367, 377, 383, 387, 410, 422, 428, 429, 445, 449, 478, 481, 499, 524, 542, 565, 577, 605, 650, 663, 682, 699, 767, 790, 940, 960, 967, 970, 1007, 1015, 1031, 1049, 1088, 1115, 1288, 1332, 1439, 1467, 1474, 1498, 1508, 1527, 1627, 1630, 1662, 1665, 1704, 1722, 1768, 1788, 3112, 3112, 3181, 3181, 3292, 3319, 3325, 3333, 3346, 3379, 3444, 3450, 3499, 3500], "permittivity_that_each_adds": [0.02, 0.02, 0.08, 0.03, 0.03, 0.09, 0.12, 0.03, 0.04, 0.01, 0.09, 0.0, 0.06, 0.0, 0.04, 0.07, 0.06, 0.17, 0.22, 0.0, 0.19, 0.18, 0.06, 0.01, 0.06, 0.02, 0.12, 0.03, 0.05, 0.0, 0.08, 0.0, 0.0, 0.01, 0.0, 0.02, 0.01, 0.0, 0.06, 0.09, 0.01, 0.02, 0.02, 0.03, 0.01, 0.07, 0.0, 0.03, 0.04, 0.03, 0.01, 0.01, 0.0, 0.0, 0.04, 0.01, 0.11, 0.05, 0.01, 0.11, 0.01, 0.09, 0.01, 0.01, 0.01, 0.0, 0.01, 0.01, 0.0, 0.0, 0.01, 0.0, 0.0, 0.0, 0.0, 0.0, 0.0, 0.0, 0.0, 0.01, 0.0, 0.02, 0.0, 0.0, 0.0, 0.0, 0.0, 0.0, 0.01, 0.0, 0.0, 0.0, 0.0], "other_optical_frequencies_cm-1": [], "highest_polar_longitudinal_frequency_cm-1": 3502}, "ground_state": {"method": "r²SCAN+U+rVV10", "program": "dft", "energy_above_hull_meV_per_atom": 0, "magnetic_order": "ferromagnetic", "kind_of_order_is_decided_in_this_method": false}, "notes_on_the_results": {"notes": ["Of the 2.99 that the ions add to the mean permittivity, 0.22 comes from the vibration at 253 cm⁻¹ (kinetic energy 48% N, 34% O and 15% H). The lowest vibration that adds 0.1 or more is at 158 cm⁻¹ (45% N, 31% O and 13% H), and adds 0.12. The polar vibrations' mean frequency, weighted by what each adds and taken over inverse squares, is 253 cm⁻¹. That leaves out those under 106 cm⁻¹, which together add only 0.04.", "The lowest optical vibration's kinetic energy is 61% O, 17% V and 14% P, and the highest one's 92% H.", "For comparison, the crystal was relaxed again and calculated wholly in PBEsol, with a U of 2.4 eV on V, without dispersion forces. Its volume there is 1.7% larger. Its gap on the k-mesh is then 2.52 eV. That gives a mean electronic permittivity of 2.97 and a static one of 6.30, with the lowest vibration at 60 cm⁻¹. That relaxation, and any run in PBEsol with phonons or Berry phases, count in this record's times, but not in its values.", "The remaining notes are on the crystal's structure and ground state.", "The magnetic order is undecided, since the lowest states are too close to rank with confidence."]}, "run_times": {"this_property": ["r²SCAN+U+rVV10 finite-difference Γ-point phonons with their ground state (32 atoms, 60 k-points, spin-polarised): 25 min on 16 vCPUs (Intel Xeon).", "r²SCAN+U+rVV10 single point with Berry-phase polarisation, 97 runs (32 atoms, 120 k-points, spin-polarised): 27 s to 1.7 min each on 16 vCPUs (Intel Xeon), summing to 81 min.", "HSE06 single point (32 atoms, 18 k-points, spin-polarised): 3.5 min on 16 vCPUs (Intel Xeon).", "HSE06 DFPT permittivity and Born charges with their ground state (32 atoms, 18 k-points, further k-points of its own for the field's response, spin-polarised): 4.7 min on 32 vCPUs (Intel Xeon).", "PBEsol+U single point, 2 runs (32 atoms, 36 k-points, spin-polarised): 30 to 44 s each on 4 vCPUs (Intel Xeon).", "PBEsol+U search for the lowest filling of the orbitals (32 atoms, 12 k-points, spin-polarised, light settings): 19 s on 4 vCPUs (Intel Xeon).", "PBEsol+U relaxation, 2 runs (32 atoms, spin-polarised): 37 s (144 k-points, 2 steps) and 46 s (36 k-points, 9 steps) on 16 vCPUs (Intel Xeon).", "PBEsol+U single point with band energies, 3 runs (32 atoms, 144 k-points, spin-polarised): from 17 s (bands at 8 k-points) to 75 s (bands at 87 k-points) on 16 vCPUs (Intel Xeon), summing to 2.2 min.", "PBEsol+U DFPT Γ-point phonons, permittivity and Born charges with their ground state (32 atoms, 60 k-points, further k-points of its own for the field's response, spin-polarised): 3.1 min on 16 vCPUs (Intel Xeon).", "Together these used 34 vCPU-hours."]}}